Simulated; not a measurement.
{"formula": "Y2Co3Ru3B4", "space_group": "P2/m", "property": "Mössbauer parameters", "of": {"nucleus": "99Ru"}, "method": {"name": "r²SCAN", "program": "dft", "known_error": "In our tests its isomer shifts missed 11 measured ones by 0.06 mm/s on average, of a range of 1.9."}, "notes": ["The parameters are for atoms at rest. Velocities are for the γ ray of 89.4 keV. The coupling is eQVzz, for the excited level's tabulated quadrupole moment Q of +231 mb (Stone, IAEA, INDC(NDS)-0833, 2021). A site's number counts its element's sites in the structure's order.", "The hyperfine field rests on the calculated magnetic order, leaves out its orbital and dipolar parts, which can be as large, and isn't given as a value. In our tests on two oxides, with parallel spins, it was 0.9 and 2.9 times the measured one.", "The isomer shift is against Ru metal, from the density at the nucleus by a straight line that is fitted to the measured shifts of 11 sites. Four of those are complex ions, which we calculated in salts of our own choice. We haven't compared this nucleus's calculated couplings with measured ones.", "The gradients are those of the magnetic state, whose order, uneven filling of the orbitals or slight distortion can give a site a gradient or an asymmetry that the structure's symmetry forbids.", "Where the asymmetry is near 1, the signs and Vzz's axis say little.", "The remaining notes are on the crystal's structure and ground state.", "r²SCAN puts the magnetic metals Cr, Fe and Co too low in energy beside many of their compounds, so one that has been made can seem unstable, most of all where that element is among its competing phases.", "r²SCAN can give a metal moments that are too large, or that the real one lacks, and can choose the wrong order."], "values": {"sites": {"Ru1": {"isomer_shift_mm_per_s": -0.14, "quadrupole_coupling_mm_per_s": -0.3, "Vzz_1e21_V_per_m2": -3.9, "asymmetry": 0.89, "Vzz_axis": "at 44° to its shortest bond (to B)", "contact_hyperfine_field_T": null}, "Ru2": {"isomer_shift_mm_per_s": -0.13, "quadrupole_coupling_mm_per_s": -0.44, "Vzz_1e21_V_per_m2": -5.71, "asymmetry": 0.84, "Vzz_axis": "at 44° to its shortest bond (to B)", "contact_hyperfine_field_T": null}}, "mean_isomer_shift_mm_per_s": -0.13}, "structure": {"cell": {"a": 5.127, "b": 3.012, "c": 9.339, "beta": 92.09}, "sites": [["Y", "2m", 0.2623, 0, 0.2421], ["Co", "1b", 0, 0.5, 0], ["Co", "1e", 0.5, 0.5, 0], ["Co", "1f", 0, 0.5, 0.5], ["Ru", "1h", 0.5, 0.5, 0.5], ["Ru", "2n", 0.2331, 0.5, 0.7552], ["B", "2m", 0.2432, 0, 0.5863], ["B", "2m", 0.2451, 0, 0.9258]], "relaxed_in": "r²SCAN", "starting_structure": "a calculated one, made by putting other elements into a structure from the Materials Project or the Crystallography Open Database and relaxing it with the learned potential PET-OMat"}, "ground_state": {"method": "r²SCAN", "program": "dft", "energy_above_hull_meV_per_atom": 36, "magnetic_order": "ferrimagnetic"}, "notes_on_the_results": {"notes": ["At Ru1 the calculation gives a contact hyperfine field of −7.5 T, counted as positive along the crystal's net spin moment.", "At Ru2 the calculation gives a contact hyperfine field of −3.7 T, counted as positive along the crystal's net spin moment.", "By Löwdin's projections, Ru1's d orbitals hold 7.30 electrons, and dxy + dx²−y² − (dxz + dyz)/2 − dz² is +0.33, with z along the axis of Vzz; Ru2's d orbitals hold 7.31 electrons, and dxy + dx²−y² − (dxz + dyz)/2 − dz² is +0.29, with z along the axis of Vzz. These counts move charge from anions to cations, so they compare only between sites with like neighbours, and to about 0.03 electron. A positive imbalance makes Vzz more positive, but uneven p orbitals, which aren't counted, often outweigh it."]}, "run_times": {"this_property": ["r²SCAN single point with electric field gradients, 2 runs (12 atoms, spin-polarised): 59 s (616 k-points) and 1.9 min (1,260 k-points) on 16 vCPUs (AMD EPYC).", "r²SCAN single point (12 atoms, 616 k-points, spin-polarised): 63 s on 16 vCPUs (AMD EPYC).", "Together these used 63 vCPU-minutes."]}}